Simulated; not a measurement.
{"formula": "LiAu", "space_group": "Pm-3m", "property": "optical response and colour of a metal", "method": {"name": "r²SCAN", "program": "dft", "known_error": "In our tests on 21 metals, its reflectance near 633 nm missed the measured one by 4 percentage points in the median, but by 19 to 28 in copper, TiN and AuAl₂, and in an earlier test by 38 in VN."}, "notes": ["The spectrum is that of independent particles, without local fields or spin–orbit coupling. The free electrons' damping isn't calculated, but taken as 0.1 eV. The transitions between bands are smeared by 0.1 eV, and their lifetimes, which would smooth peaks and dips, are left out.", "A reflectance is a flat surface's at normal incidence, and the colour is that of its mirror reflection in daylight. They and ε are means over polarisations. The film is free-standing and has that mean ε, and the sunlight is AM1.5G. The sphere is far smaller than the wavelength, and a value for a range is a mean over photon energy.", "r²SCAN puts the filled d bands of Au too high, so any transitions from them begin too low, in a true metal by some tenths of an eV.", "The lowest plasmon is taken as the first energy at which ε₁ rises through zero with an ε₂ under 2, or under 5 if that zero is sharp. The strongest peak of energy loss can lie far higher."], "values": {"unscreened_plasma_energy_of_free_electrons_eV": 7.68, "lowest_plasmon_eV": 7.79, "interband_onset_eV": null, "reflectance_percent": {"450 nm": 75, "550 nm": 83, "633 nm": 82, "650 nm": 81}, "permittivity_at_633_nm": {"ε1": -25, "ε2": 16}, "interband_ε2": {"0.5 eV": 20, "0.75 eV": 22, "1 eV": 28, "1.25 eV": 35, "1.5 eV": 29, "2 eV": 14, "3 eV": 5.1, "5 eV": 3.0}, "plasmonic_quality_−ε1/ε2_at_633_nm": 1.6, "colour_CIELAB": {"L*": 93, "a*": -3, "b*": 6, "C*": 6}, "sunlight_absorbed_by_an_opaque_piece_percent": 20, "daylight_through_a_10_nm_film_percent": 27, "absorption_of_a_small_sphere_in_water_um2_per_um3": {"400 to 700 nm": 15, "700 to 1350 nm": 2.9}, "mean_interband_ε2_from_800_to_2500_nm": 27}, "structure": {"cell": {"a": 3.093}, "sites": [["Li", "1a", 0, 0, 0], ["Au", "1b", 0.5, 0.5, 0.5]], "relaxed_in": "r²SCAN", "starting_structure": "a calculated one from the Materials Project"}, "ground_state": {"method": "r²SCAN", "program": "dft", "energy_above_hull_meV_per_atom": 0, "magnetic_order": "none"}, "notes_on_the_results": {"notes": ["With the transitions between bands, the lowest plasmon lies at 7.79 eV, where the mean ε₁ rises through zero and ε₂, with the free electrons' part, is 1.5.", "Up to 8 eV, the mean ε₂ of the transitions between bands has local peaks of 35 at 1.2 eV and 3.4 at 4.4 eV. It is already over 1 at 0.3 eV, the lowest energy that is looked at, so no onset is given. A clear window, in which it stays under 1 just above the plasmon, is looked for only where the plasmon lies under 5 eV.", "Between 0.5 and 5 eV, a small sphere of it in water absorbs with its most prominent peak at 3.96 eV, where its cross-section for each volume is 153 μm² per μm³ and ε is −3.3 + 2.8i. The sphere's plasmon needs ε₁ near −3.5 and a small ε₂."]}, "run_times": {"this_property": ["r²SCAN single point with independent-particle optics (2 atoms, 2,048 k-points, 22 bands, k·p interpolation between the k-points): 16 s on 4 vCPUs (Intel Xeon)."]}}